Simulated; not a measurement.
{"material": "amorphous In₆₈Sn₂₁Zn₁₁ oxide", "family": "amorphous oxide semiconductors", "design": {"base": "In", "second": "Zn", "second_percent": 11, "third": "Sn", "third_percent": 21, "fourth": null, "fourth_percent": 0}, "nominal_atomic_percent": {"In": 26.67, "O": 60.78, "Sn": 8.24, "Zn": 4.31}, "method": "One cell of this glass, which learned potentials quenched from the melt and DFT then relaxed. One cell's values scatter about the glass's. Springs kept the hot anions from pairing. So fast a quench leaves more disorder than a real glass has, and the composition may really crystallise or unmix. VASP then calculated the cells in r²SCAN+rVV10 at one k-point, without spin. A cell counts as relaxed if no force is over 0.15 eV/Å. A learned potential proposes how the ions follow a strain or a field, and directions in which it slides are pinned. That can leave one cell's modulus a fifth too high. The moduli are Voigt's averages, an upper bound. Neighbours are counted within 1.32 times the cation's usual distance to its three nearest anions, and their means are over the cations. The mean bond length averages each kind of bond's median. The formation energy is from the elements' crystals and molecules, whose runs had their own cutoff and k-meshes, with no correction. The electrons' responses are plain r²SCAN's. ε∞ is from our DFT code, by perturbation theory on a 3×3×3 mesh, with the cells as VASP had relaxed them. The ions' part of κ is VASP's, with Born charges from a finite field at one k-point. The spectrum is VASP's, of independent electrons on a 3×3×3 mesh, with the empty bands raised by HSE06's shift. Tauc's line is fitted where α is 30,000 to 200,000 per cm, and no gap is given where it ends well below the cells' lowest transitions. The index is at 633 nm, from our DFT code's ε∞, with that spectrum's dispersion.", "check_against_measurements": {"summary": "Against measurements on dense films and bulk glasses of oxides and oxynitrides, this method's mean error, and its root-mean-square error in a change, were: density 1% low and 5% (45 cases); Young's modulus 18% low and 21% (29 cases); index 1% high and 3% (34 cases); dielectric constant κ 3% low and 37% (76 cases); Tauc gap 13% low and 23% (31 cases, and 1 with no value). Over amorphous materials of all sorts, they were 1% high and 2% for 50 bond lengths, and 1% high and 13% for 53 coordination numbers. No formation energy or thermal conductivity was compared. Those cases had ε∞ from VASP's finite field at one k-point, so the index and κ with our DFT code's ε∞ haven't been compared with measurements.", "properties": {"density": {"bar": "met", "least_change_taken_as_resolved": "12%"}, "Young's modulus": {"bar": "missed, with an error in a change of 21% (23% among films), against a bar of 11% and 64% for predicting no change", "least_change_taken_as_resolved": "26%"}, "refractive index": {"bar": "missed, with an error in a change of 4.1% among films, against a bar of 3.5% and 19% for predicting no change", "least_change_taken_as_resolved": "7%"}, "dielectric constant κ": {"bar": "missed, with an error in a change of 37% (45% among films), against a bar of 15% and 90% for predicting no change", "least_change_taken_as_resolved": "57%"}, "mean bond length": {"bar": "missed, with an error in a change of 2.7% among films, against a bar of 2% and 22% for predicting no change", "least_change_taken_as_resolved": "4%"}, "mean coordination number": {"bar": "missed, with an error in a change of 13% (15% among films), against a bar of 10% and 69% for predicting no change", "least_change_taken_as_resolved": "17%"}}}, "atoms_in_the_cell": {"In": 26, "O": 59, "Sn": 8, "Zn": 4}, "density_g_per_cm3": 6.754, "youngs_modulus_gpa": 96.122, "mean_coordination": 5.5, "mean_bond_length_angstrom": 2.121, "formation_energy_ev_per_atom": -1.75, "static_dielectric_constant": 16.308, "refractive_index": 2.21, "bulk_modulus_gpa": 114.308, "shear_modulus_gpa": 35.343, "electronic_dielectric_constant": 4.528, "hse06_gap_between_levels_at_gamma_ev": 2.14, "failures": [], "structure_from_the_learned_potential": {"cubic_cell_side_angstrom": 10.819, "positions_angstrom": {"In": [[7.45, 9.772, 2.218], [4.42, 3.333, 5.486], [6.279, 7.677, 7.98], [9.858, 4.661, 3.385], [9.176, 5.222, 8.318], [2.226, 3.508, 7.847], [5.932, 4.352, 8.864], [2.082, 5.529, 3.277], [1.035, 8.019, 5.257], [5.008, 1.264, 8.704], [0.442, 4.717, 10.795], [2.137, 2.425, 3.147], [5.47, 10.129, 6.073], [7.936, 0.03, 9.706], [2.045, 9.73, 1.78], [7.5, 4.836, 5.68], [7.916, 3.334, 0.408], [3.601, 6.171, 10.207], [7.667, 2.123, 3.719], [4.525, 8.137, 3.529], [10.798, 8.668, 9.922], [2.888, 9.155, 8.224], [3.91, 6.507, 6.378], [10.568, 7.61, 2.377], [8.095, 1.857, 6.88], [5.151, 1.298, 1.781]], "O": [[4.031, 9.092, 1.769], [0.871, 9.166, 3.383], [6.528, 2.426, 9.722], [0.107, 5.558, 1.806], [9.598, 8.653, 4.788], [7.387, 6.249, 8.998], [1.955, 7.487, 7.079], [6.372, 0.509, 3.324], [6.385, 3.197, 5.031], [0.326, 6.472, 4.115], [6.119, 6.462, 5.89], [3.841, 9.84, 4.778], [8.839, 6.346, 6.491], [5.299, 6.089, 2.796], [4.372, 3.077, 7.812], [8.0, 5.461, 0.927], [3.654, 3.94, 3.387], [0.489, 1.144, 3.437], [2.947, 5.546, 1.333], [9.105, 3.533, 5.073], [6.126, 9.65, 9.096], [9.099, 2.93, 2.335], [9.538, 3.948, 9.968], [1.027, 9.882, 8.673], [2.033, 5.046, 9.407], [6.371, 7.969, 0.755], [2.972, 4.653, 6.142], [0.846, 0.2, 0.55], [8.724, 0.851, 5.133], [3.977, 2.747, 0.62], [8.816, 1.361, 0.253], [9.262, 10.7, 2.562], [7.638, 3.838, 7.56], [3.012, 7.073, 4.449], [0.249, 4.476, 7.364], [8.166, 5.999, 3.874], [6.644, 8.349, 3.673], [3.039, 0.826, 2.022], [6.307, 3.122, 1.995], [8.806, 8.997, 10.072], [3.411, 1.726, 4.707], [10.517, 6.605, 9.416], [3.595, 0.149, 7.353], [4.521, 8.437, 7.07], [1.225, 1.877, 6.582], [0.837, 10.097, 5.819], [3.595, 8.216, 9.945], [4.699, 6.023, 8.309], [5.327, 5.127, 10.761], [1.027, 2.811, 1.167], [9.226, 0.807, 8.219], [6.228, 0.964, 7.02], [7.192, 9.002, 6.538], [8.638, 7.984, 1.892], [1.021, 8.167, 0.807], [6.364, 10.753, 0.68], [3.865, 0.224, 10.19], [0.936, 3.881, 4.035], [1.593, 2.083, 9.23]], "Sn": [[4.675, 4.425, 1.694], [2.397, 1.557, 0.12], [7.106, 6.638, 2.233], [7.929, 7.673, 5.269], [5.054, 9.321, 10.811], [10.203, 10.532, 4.369], [2.461, 0.403, 5.745], [10.298, 1.373, 1.572]], "Zn": [[0.338, 0.877, 8.257], [0.144, 3.359, 5.769], [8.032, 7.247, 10.543], [0.994, 6.16, 8.02]]}}, "structure_relaxed_by_dft": {"cubic_cell_side_angstrom": 10.812, "positions_angstrom": {"In": [[7.453, 9.775, 2.249], [4.419, 3.338, 5.494], [6.274, 7.695, 7.983], [9.848, 4.66, 3.374], [9.165, 5.23, 8.312], [2.224, 3.51, 7.84], [5.927, 4.338, 8.849], [2.077, 5.516, 3.277], [1.052, 8.012, 5.244], [5.003, 1.238, 8.684], [0.445, 4.713, 10.782], [2.137, 2.421, 3.151], [5.481, 10.14, 6.008], [7.918, 0.061, 9.699], [2.045, 9.718, 1.781], [7.487, 4.841, 5.667], [7.912, 3.325, 0.409], [3.61, 6.169, 10.205], [7.666, 2.123, 3.728], [4.517, 8.112, 3.524], [10.789, 8.681, 9.919], [2.896, 9.158, 8.214], [3.908, 6.512, 6.38], [10.553, 7.603, 2.371], [8.092, 1.866, 6.884], [5.141, 1.28, 1.828]], "O": [[4.026, 9.071, 1.768], [0.871, 9.156, 3.382], [6.544, 2.387, 9.698], [0.11, 5.555, 1.798], [9.573, 8.651, 4.758], [7.382, 6.257, 8.989], [1.962, 7.486, 7.073], [6.361, 0.494, 3.388], [6.373, 3.21, 5.009], [0.317, 6.464, 4.117], [6.104, 6.461, 5.872], [3.817, 9.825, 4.755], [8.833, 6.348, 6.485], [5.294, 6.075, 2.79], [4.369, 3.073, 7.816], [8.003, 5.44, 0.935], [3.653, 3.932, 3.388], [0.502, 1.131, 3.442], [2.946, 5.537, 1.33], [9.087, 3.534, 5.07], [6.112, 9.683, 9.094], [9.101, 2.923, 2.338], [9.526, 3.944, 9.957], [1.036, 9.883, 8.67], [2.04, 5.039, 9.402], [6.346, 7.927, 0.724], [2.964, 4.658, 6.137], [0.84, 0.194, 0.55], [8.732, 0.858, 5.142], [3.979, 2.732, 0.634], [8.802, 1.353, 0.27], [9.261, 10.696, 2.571], [7.623, 3.846, 7.552], [3.004, 7.059, 4.448], [0.242, 4.479, 7.372], [8.161, 6.001, 3.863], [6.632, 8.347, 3.673], [3.038, 0.813, 2.033], [6.309, 3.099, 2.006], [8.796, 9.019, 10.053], [3.427, 1.724, 4.704], [10.507, 6.61, 9.416], [3.589, 0.158, 7.341], [4.528, 8.452, 7.05], [1.227, 1.882, 6.572], [0.835, 10.082, 5.825], [3.6, 8.211, 9.93], [4.699, 6.024, 8.307], [5.33, 5.091, 10.747], [1.029, 2.806, 1.168], [9.229, 0.821, 8.22], [6.224, 0.972, 6.99], [7.189, 9.006, 6.531], [8.624, 7.986, 1.863], [1.023, 8.161, 0.802], [6.349, 10.737, 0.723], [3.849, 0.209, 10.182], [0.928, 3.873, 4.033], [1.605, 2.081, 9.223]], "Sn": [[4.674, 4.407, 1.693], [2.398, 1.549, 0.121], [7.097, 6.632, 2.217], [7.92, 7.672, 5.264], [5.049, 9.315, 0.0], [10.198, 10.526, 4.38], [2.458, 0.402, 5.731], [10.296, 1.37, 1.576]], "Zn": [[0.346, 0.876, 8.245], [0.137, 3.372, 5.769], [8.046, 7.257, 10.529], [1.005, 6.169, 8.022]]}}, "run_times": ["r²SCAN response to a field in our DFT code, 4 runs (97 to 99 atoms): 30 to 36 s each on one H100."]}